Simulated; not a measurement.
{"formula": "CuInSe2", "space_group": "I-42m", "property": "band gap under pressure", "method": {"name": "r²SCAN+rVV10, from cells of slightly less and more volume with the shape and atoms relaxed, at 0 K", "program": "dft", "known_error": "In our tests of r²SCAN on nine mostly stiff crystals without moments, the gap's dE/d ln V was on average 1.0 eV from the measured one and its dE/dP 7 meV per GPa, though a soft crystal's error per GPa can be many times that."}, "notes": ["The remaining notes are on the crystal's structure and ground state.", "r²SCAN+rVV10 puts Cu's and Ag's filled d levels too high, so such a compound's gap is typically 0.6 to 1.1 eV too narrow, and can close."], "caution": "Some of these results are doubtful; see the notes after them.", "structure": {"cell": {"a": 5.754, "c": 12.373}, "sites": [["Cu", "4e", 0, 0, 0.1001], ["In", "4d", 0, 0.5, 0.25], ["Se", "8i", 0.2231, 0.2231, 0.3831]], "relaxed_in": "r²SCAN+rVV10", "starting_structure": "a calculated one from the Open Quantum Materials Database"}, "values": {"gap_slope_with_pressure_meV_per_GPa": 34.7, "gap_slope_with_log_volume_eV": -0.93, "least_direct_gap_slope_with_log_volume_eV": -3.16, "hydrostatic_bulk_modulus_GPa": 26.7}, "measured": ["Measured on CuInSe2 (I-42d): bulk modulus 75 GPa.", "Measured on InCuSe2 (I-42d): bulk modulus 72 GPa (X-ray diffraction in a diamond anvil cell).", "Measured on CuInSe2 (I-42d): pressure slope of the gap 28 meV/GPa."], "ground_state": {"method": "r²SCAN+rVV10", "program": "dft", "energy_above_hull_meV_per_atom": 92, "band_gap_eV": 1.37, "magnetic_order": "none"}, "notes_on_the_results": {"notes": ["With 2% less and more volume (steps of 0.02 in ln V), and the shape and atoms relaxed, the pressure changes by +0.56 and −0.51 GPa, which is a bulk modulus of 26.7 GPa. Each 1% of volume changes a by 0.25% and c by 0.50%.", "The r²SCAN+rVV10 gap changes by +19 meV when squeezed and by −18 meV when stretched, so dE/d ln V is −0.93 eV and dE/dP is 34.7 meV per GPa.", "The least direct gap changes by +64 meV when squeezed and by −62 meV when stretched, so its dE/d ln V is −3.16 eV and its dE/dP is 118.0 meV per GPa.", "A slope of under 1 eV in the volume is within the method's error, so even its sign is unsure.", "The remaining notes are on the crystal's structure and ground state.", "The crystal lies 92 meV per atom above another structure of this formula, a measured one (COD 1563481) in space group I-42d."]}, "run_times": {"this_property": ["r²SCAN+rVV10 relaxation in a fixed cell, 7 runs (8 atoms, 200 k-points): from 7 s (3 steps) to 17 s (4 steps) on 16 vCPUs (AMD EPYC), summing to 74 s.", "r²SCAN+rVV10 single point with band energies, 3 runs (8 atoms, 75 k-points): from 12 s (bands at 39 k-points) to 14 s (bands at 38 k-points) on 4 vCPUs (AMD EPYC), summing to 38 s.", "Together these used 22 vCPU-minutes."]}}